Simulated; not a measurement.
{"formula": "Zr2TiPt4Sb4", "space_group": "I-42m", "property": "Pockels effect", "method": {"name": "r²SCAN perturbation theory for χ⁽²⁾, the Raman tensors, the Born charges and the vibrations at Γ, in a clamped cell at 0 K and at low optical frequency", "program": "The DFT code, with our own scripts for combining those by Veithen, Gonze and Ghosez's formula", "known_error": "In our tests on three crystals whose gaps in r²SCAN are under 1.5 eV, CdSe's r was 0.9 times the measured one, GaAs's 1.4 times, and CuCl's had the wrong sign."}, "notes": ["r is in Voigt's notation, with x, y and z along a, b and c. Symmetry gives the entries that aren't listed, and all change sign in the inverted crystal.", "Each largest value is over all polarisations of the light and directions of the field. The field's sense, which isn't given, is the one that makes r positive, and its parts' signs follow that.", "A field E changes the refractive index n by −n³rE/2.", "The values leave out spin–orbit coupling."], "caution": "The crystal's structure or ground state is in some doubt; see the notes after the results.", "values": {"largest_r_pm_per_V": 1.31, "largest_n3r_pm_per_V": 88.8, "largest_n3r_over_the_permittivity_along_the_field_pm_per_V": 4.51, "of_the_largest_r": {"light_polarised": "at θ = 52° from z and φ = 45° from x", "field": "at θ = 60° from z and φ = 45° from x", "electrons_part_pm_per_V": 1.9, "ions_part_pm_per_V": -0.59, "clamped_permittivity_along_the_field": 19.7, "vibrations_that_give_most": [{"frequency_cm-1": 168, "part_pm_per_V": -0.19, "kinetic_energy": "60% on Sb and 39% on Pt"}, {"frequency_cm-1": 214, "part_pm_per_V": -0.15, "kinetic_energy": "66% on Zr, 17% on Sb and 13% on Pt"}, {"frequency_cm-1": 166, "part_pm_per_V": -0.09, "kinetic_energy": "54% on Sb and 41% on Pt"}]}, "r_pm_per_V": {"r41": 1.18, "r63": 1.04}, "electrons_parts_pm_per_V": {"r41": 1.67, "r63": 1.61}, "ions_parts_pm_per_V": {"r41": -0.5, "r63": -0.57}, "refractive_indices_for_light_polarised": {"across c": 4.106, "along c": 4.022}}, "structure": {"cell": {"a": 6.315, "c": 12.45}, "sites": [["Zr", "4d", 0, 0.5, 0.25], ["Ti", "2a", 0, 0, 0], ["Pt", "8i", 0.2294, 0.2294, 0.127], ["Sb", "4c", 0, 0.5, 0], ["Sb", "4e", 0, 0, 0.2682]], "relaxed_in": "r²SCAN", "starting_structure": "a calculated one from the Open Quantum Materials Database"}, "ground_state": {"method": "r²SCAN", "program": "dft", "energy_above_hull_meV_per_atom": 4, "magnetic_order": "none"}, "notes_on_the_results": {"notes": ["The electrons' response keeps r²SCAN's own gap, which is about 0.9 eV on its k-mesh, though a mesh can miss the band edges. The cell is clamped, as above its acoustic resonances, so the part that a piezoelectric strain adds is left out.", "The product n³r is largest for about the same light and field as r.", "The ratio of n³r to the clamped permittivity along the field is largest for about the same light and field as r.", "The remaining notes are on the crystal's structure and ground state.", "Without spin–orbit coupling, a narrow gap in r²SCAN of a compound of Sb, Te, Hg or Tl can be too wide as well as too narrow."]}, "run_times": {"this_property": ["r²SCAN DFPT Raman tensors and χ⁽²⁾ with their ground state (11 atoms, 4×4×4 k-mesh, 6×6×6 k-mesh for the density and further k-points of its own for the field's response): 11 min on 16 vCPUs (Intel Xeon).", "r²SCAN DFPT Γ-point phonons, permittivity and Born charges with their ground state (11 atoms, 5×5×5 k-mesh, further k-points of its own for the field's response): 70 s on 16 vCPUs (AMD EPYC).", "Together these used 3.4 vCPU-hours."]}}